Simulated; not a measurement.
{"formula": "Y7RuBr12", "space_group": "R-3", "property": "electric field gradients and quadrupole couplings", "method": {"name": "r²SCAN+rVV10", "program": "dft", "known_error": "In our tests on 74 crystals, none a known magnet or with a U, 83 quadrupole couplings lay typically 10% from the measured ones, but small ones can be far off, and in four salts with nearly degenerate d orbitals Fe's Mössbauer splittings were mostly 1.6 to 3 times too large."}, "notes": ["The gradients are for atoms at rest. Vzz is the tensor's principal value of largest size. A coupling is the size of eQVzz/h, for the isotope's tabulated quadrupole moment Q (Stone, IAEA, INDC(NDS)-0833, 2021). A site's number counts its element's sites in the structure's order.", "The gradients are those of the magnetic state, whose order, uneven filling of the orbitals or slight distortion can give a site a gradient or an asymmetry that the structure's symmetry forbids. Where it makes a site's atoms differ, the largest is given. An NQR line leaves out the hyperfine field of that order, which would split it.", "The remaining notes are on the crystal's structure and ground state.", "Without a U, r²SCAN+rVV10 can turn an insulating oxide or halide with moments into a metal.", "r²SCAN+rVV10 can give a metal moments that are too large, or that the real one lacks, and can choose the wrong order."], "caution": "Some of these results are doubtful; see the notes after them.", "structure": {"cell": {"a": 14.578, "c": 9.916}, "sites": [["Y", "3a", 0, 0, 0], ["Y", "18f", 0.0453, 0.1661, 0.3467], ["Ru", "3b", 0, 0, 0.5], ["Br", "18f", 0.0205, 0.5882, 0.1604], ["Br", "18f", 0.0505, 0.183, 0.8459]], "relaxed_in": "r²SCAN+rVV10", "starting_structure": "a guess, made by putting other elements into another crystal's structure, and relaxing or resizing it with learned potentials"}, "values": {"sites": {"Y1": {"Vzz_1e21_V_per_m2": 0.2, "asymmetry": 0.0}, "Y2": {"Vzz_1e21_V_per_m2": -7.36, "asymmetry": 0.27}, "Ru": {"Vzz_1e21_V_per_m2": -2.13, "asymmetry": 0.0, "isotope": "101Ru", "quadrupole_coupling_size_MHz": 23.7, "highest_NQR_line_MHz": 7.11}, "Br1": {"Vzz_1e21_V_per_m2": -10.6, "asymmetry": 0.89, "Vzz_axis": "at 88° to its shortest bond (to Y)", "isotope": "79Br", "quadrupole_coupling_size_MHz": 79.4, "highest_NQR_line_MHz": 44.6}, "Br2": {"Vzz_1e21_V_per_m2": 3.93, "asymmetry": 0.46, "Vzz_axis": "towards a neighbouring Y", "isotope": "79Br", "quadrupole_coupling_size_MHz": 29.3, "highest_NQR_line_MHz": 15.2}}}, "ground_state": {"method": "r²SCAN+rVV10", "program": "dft", "energy_above_hull_meV_per_atom": 13, "magnetic_order": "ferromagnetic"}, "notes_on_the_results": {"notes": ["By Löwdin's projections, Br1's p orbital along the axis of Vzz holds 1.88 electrons, and the two across it 1.78 each on average; Br2's p orbital along the axis of Vzz holds 1.77 electrons, and the two across it 1.80 each on average. These counts move charge from anions to cations, so they compare only between sites with like neighbours, and to about 0.03 electron. In our tests an imbalance of under 0.2 electron followed the gradient poorly.", "At Y1, Y2 and Ru, a coarser mesh of k-points may change the gradient by up to a quarter, or by 0.04 × 10²¹ V/m² where it is small.", "Where the asymmetry is near 1, Vzz's sign and axis say little."]}, "run_times": {"this_property": ["r²SCAN+rVV10 single point with electric field gradients, 2 runs (20 atoms, spin-polarised): 94 s (162 k-points) and 2.7 min (7×7×7 k-mesh) on 16 vCPUs (Intel Xeon).", "r²SCAN+rVV10 single point (20 atoms, 162 k-points, spin-polarised): 2.2 min on 16 vCPUs (Intel Xeon).", "Together these used 1.7 vCPU-hours."]}}